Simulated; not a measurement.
{"formula": "Li2HfN2", "space_group": "P-3m1", "property": "refractive index and optical absorption", "method": {"name": "r²SCAN by independent particles, moved to HSE06's gap, without excitons, local fields, phonons or spin–orbit coupling", "program": "dft", "known_error": "In our tests on 54 crystals with direct gaps over 1.2 eV, it missed the refractive index measured below the gap by 3% on average, while Abbe numbers were about a quarter too high, and absorption near the edge was often only half the measured."}, "notes": ["The onsets share the error of HSE06's gap. In our tests on 150 semiconductors to which it gave 1 to 4 eV, HSE06 missed the measured gap by 0.3 eV on average, and was up to about 1 eV too narrow in ionic ones.", "The remaining notes are on the crystal's structure and ground state.", "The gap in r²SCAN is typically 20 to 30% too narrow, by our tests."], "caution": "Some of these results are doubtful; see the notes after them.", "values": {"refractive_index_at_long_wavelengths": 2.47, "electronic_permittivity": 6.1, "refractive_index_at_589_nm": 2.59, "refractive_index_at_589_nm_by_polarisation": {"across c": 2.69, "along c": 2.39}, "birefringence_at_long_wavelengths": 0.249, "birefringence_at_589_nm": 0.304, "abbe_number": 15, "onset_of_direct_absorption_at_1_per_μm_eV": 3.86, "onset_above_band_gap_eV": 0.93, "onset_of_direct_absorption_at_10_per_μm_eV": 3.94, "direct_absorption_at_589_nm_per_μm": 0, "efficiency_of_an_ideal_solar_cell_0.5_μm_thick_by_direct_absorption_percent": 0.1}, "structure": {"cell": {"a": 3.244, "c": 5.423}, "sites": [["Li", "2d", "1/3", "2/3", 0.3835], ["Hf", "1a", 0, 0, 0], ["N", "2d", "1/3", "2/3", 0.7784]], "relaxed_in": "r²SCAN", "starting_structure": "a calculated one from the Materials Project"}, "ground_state": {"method": "r²SCAN", "program": "dft", "energy_above_hull_meV_per_atom": 0, "magnetic_order": "none"}, "notes_on_the_results": {"notes": ["Every transition is moved up by 0.74 eV, which makes the least direct gap 3.86 eV, as in HSE06. The band gap in HSE06 is 2.93 eV, and without phonons nothing is absorbed between the two.", "The transition across r²SCAN's least direct gap, at L, is allowed: its Kane energy 2|p|²/m is 2.78 eV, as a mean over polarisations (4.2 across c and 0.00 along c). Another strong transition lies only 0.07 eV higher, and isn't counted.", "The polarisations' onsets lie close together: their spread, from where one reaches 1 per μm to where all do, is 0.05 eV.", "Up to 11 eV, the mean ε₂, smoothed by 0.1 eV, has peaks of 14 at 4.8 eV, 5.1 at 6.9 eV and 7.8 at 10.1 eV.", "Sunlight (AM1.5G) offers 2.2 mA/cm² above the band gap of 2.93 eV, of which a film 500 nm thick on a mirror, with no reflection at its front, absorbs 0.0 by direct transitions. With only the radiative loss of a perfect absorber with that gap, a film's efficiency would be 0.1%. With so indirect a gap a real film also absorbs with a phonon's help, as silicon does, and could be far more efficient.", "Spin–orbit coupling, which is left out, narrows the least direct gap by 0.09 eV, and may move the onsets by as much."]}, "run_times": {"this_property": ["HSE06 single point with band energies (5 atoms, 240 k-points, bands at 2 k-points): 9 s on 16 vCPUs (AMD EPYC).", "r²SCAN single point with independent-particle optics (5 atoms, 375 k-points, 39 bands, k·p interpolation between the k-points): 11 s on 4 vCPUs (AMD EPYC).", "r²SCAN single point with independent-particle optics (5 atoms, 375 k-points, 1 k-point for the optics, 13 empty bands): 3 s on 4 vCPUs (AMD EPYC).", "Together these used 3.3 vCPU-minutes."]}}